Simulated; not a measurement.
{"formula": "CaAgAu", "space_group": "Imm2", "property": "Bader charges", "method": {"name": "r²SCAN, with Bader's analysis of the density", "program": "our DFT code", "known_error": "In our tests on over 100 crystals, our DFT code's and VASP's mean charges of an element differed by 0.01 e in the median, and by about 0.3 e at most, in perchlorates, where our DFT code's match a calculation with all the electrons."}, "notes": ["A Bader charge is not an oxidation state: in a salt it's usually smaller, and in an alloy it also counts how the atoms share the space.", "Our own script averages the atoms' charges, and gives any maximum of the density on a bond between two like atoms of a non-metal or metalloid to those atoms.", "Electrons between the atoms, as in an electride, count as an atom's unless the density has a maximum there.", "The values leave out spin–orbit coupling."], "caution": "The crystal's structure or ground state is in some doubt; see the notes after the results.", "structure": {"cell": {"a": 4.663, "b": 7.153, "c": 8.127}, "sites": [["Ca", "2a", 0, 0, 0], ["Ca", "2b", 0, 0.5, 0.0857], ["Ag", "4d", 0, 0.2008, 0.3779], ["Au", "4d", 0, 0.2904, 0.7036]], "relaxed_in": "r²SCAN", "starting_structure": "a calculated one from the Open Quantum Materials Database"}, "values": {"mean_charges_e": {"Ca": 1.44, "Ag": -0.45, "Au": -0.98}, "mean_basin_volumes_Å3": {"Ca": 14.4, "Ag": 24.2, "Au": 29.1}}, "ground_state": {"method": "r²SCAN", "program": "our DFT code", "energy_above_hull_meV_per_atom": 31, "magnetic_order": "none"}, "notes_on_the_results": {"notes": ["The remaining notes are on the crystal's structure and ground state.", "The crystal lies 31 meV per atom above another structure of this formula, one built by analogy with a form of CaAuCd, in space group Pnma."]}, "run_times": {"this_property": ["Our DFT code, r²SCAN single point with Bader charges (6 atoms, 648 k-points): 39 s on 4 vCPUs (Intel Xeon)."]}}